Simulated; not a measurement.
{"material": "amorphous Si₇₀N₁₉H₁₁ at 2.304 g/cm³", "nominal_atomic_percent": {"H": 11.0, "N": 19.0, "Si": 70.0}, "how_its_cells_were_made": "Learned potentials (NEPs) cooled 6 melts of about 107 atoms (starting temperature 3000 to 3600 K) at 6.6 to 29 K/ps, at the stated density. Of several coolings of each, the amorphous one of lowest energy was annealed by the learned potential PET-MAD. The amorphous ones were 6 from NEP89. VASP, in r²SCAN+rVV10 without spin, then relaxed each glass's atoms at 0 K. Springs hindered gas molecules from forming while it was hot. The density is an input. So fast a quench leaves far more dangling bonds than a real film has, and the composition may really crystallise or unmix.", "cell": "Number 5 of 6. One cell's values scatter about the glass's.", "atoms_in_the_cell": {"H": 12, "N": 20, "Si": 75}, "structure": {"method": "A learned potential's quench, last relaxed in r²SCAN+rVV10 by our DFT code.", "cubic_cell_side_angstrom": 12.002, "positions_angstrom": {"H": [[9.38, 2.74, 6.75], [0.44, 1.32, 8.26], [5.24, 10.08, 5.71], [11.51, 1.56, 6.4], [10.56, 6.71, 6.99], [0.3, 10.99, 7.34], [6.74, 10.12, 8.29], [10.33, 4.53, 7.97], [8.02, 9.89, 10.1], [10.68, 8.37, 8.06], [5.59, 2.83, 4.48], [10.12, 3.69, 0.37]], "N": [[0.9, 8.6, 6.29], [1.11, 0.15, 4.8], [8.5, 5.31, 6.3], [9.77, 2.56, 2.7], [3.51, 7.82, 10.34], [2.81, 10.72, 6.43], [8.45, 1.64, 0.45], [11.27, 1.35, 0.48], [3.49, 8.16, 5.44], [1.91, 9.47, 8.75], [3.71, 1.22, 5.17], [4.52, 8.92, 7.9], [5.84, 0.5, 3.38], [6.37, 7.72, 9.52], [1.73, 5.89, 5.22], [2.55, 6.93, 7.78], [7.25, 8.02, 6.9], [1.0, 4.64, 7.6], [1.34, 2.97, 5.25], [11.17, 4.66, 5.48]], "Si": [[10.58, 5.32, 3.94], [5.72, 11.71, 11.89], [5.47, 9.32, 0.36], [9.27, 1.92, 7.99], [2.07, 0.23, 1.44], [5.19, 5.11, 11.53], [5.44, 1.14, 1.78], [3.47, 8.91, 1.47], [0.16, 4.2, 9.07], [8.77, 10.5, 1.61], [1.21, 9.9, 10.28], [10.85, 9.79, 10.58], [3.86, 6.94, 2.56], [2.03, 5.81, 3.43], [9.71, 10.29, 5.88], [11.36, 2.04, 9.02], [7.29, 2.48, 9.14], [7.44, 4.81, 2.11], [6.79, 11.23, 4.14], [6.22, 8.75, 8.13], [4.25, 0.92, 10.35], [0.22, 1.6, 5.09], [8.78, 5.55, 11.05], [8.07, 0.04, 11.89], [7.47, 4.1, 5.51], [3.33, 2.2, 1.45], [6.54, 8.91, 3.84], [10.9, 9.91, 0.93], [3.15, 8.24, 8.73], [8.78, 11.74, 7.51], [3.39, 3.9, 3.02], [5.6, 5.56, 5.72], [4.82, 7.44, 4.54], [0.82, 4.52, 5.89], [8.14, 8.62, 5.5], [8.55, 6.7, 1.1], [2.22, 8.15, 11.56], [3.76, 3.13, 11.29], [7.94, 6.87, 9.38], [0.11, 5.99, 2.16], [7.34, 6.26, 7.19], [0.51, 10.78, 3.74], [9.11, 11.4, 3.85], [2.11, 7.34, 6.12], [6.65, 0.07, 6.41], [2.11, 11.98, 11.1], [1.4, 10.02, 7.2], [4.12, 4.18, 6.83], [5.14, 5.12, 1.92], [10.04, 7.61, 4.29], [2.53, 5.27, 8.23], [11.05, 5.89, 10.31], [2.73, 10.57, 2.95], [11.74, 0.05, 1.8], [4.05, 9.52, 6.35], [10.16, 5.31, 6.72], [0.89, 6.08, 11.85], [5.43, 1.37, 4.84], [5.56, 0.99, 8.34], [5.18, 7.51, 10.8], [7.3, 8.66, 1.64], [2.04, 4.48, 10.47], [3.08, 2.86, 5.13], [0.14, 1.31, 11.05], [7.1, 3.92, 10.96], [10.15, 7.89, 9.38], [9.92, 2.35, 0.97], [8.94, 11.05, 9.88], [11.66, 9.1, 5.16], [6.09, 3.05, 7.26], [7.09, 2.69, 0.9], [10.57, 7.78, 2.0], [8.88, 3.82, 3.55], [2.76, 11.77, 5.04], [10.55, 1.2, 3.45]]}}, "density": {"method": "It's an input.", "g_per_cm3": 2.3}, "pressure": {"method": "The static pressure at that density, in r²SCAN+rVV10 by our DFT code.", "known_error": "It was within 1.5 GPa of VASP's in 19 films. It depends on the quench, and isn't a prediction of a deposited film's stress.", "gpa": -0.4}, "thermal_conductivity": {"method": "Calculated by the harmonic theory of Allen and Feldman, in r²SCAN+rVV10 without spin, by our plane-wave PAW DFT code. That relaxed the cell's atoms again at its volume, to 0.003 eV/Å, and found its force constants by perturbation theory, at 500 eV and the k-point (¼, ¼, ¼). They were interpolated to 4×4×4 wavevectors, with the long-ranged forces of the Born charges. A mode's diffusivity sums its couplings to the others by the heat flux, and we gave that sum's delta function a Gaussian's standard deviation of 1.2 meV, which is four spacings of the lower half of the modes. The modes have Bose–Einstein statistics, and the structure is frozen at every temperature. Anharmonicity, the long free paths of sound waves, any electrons' heat and a film's interfaces are left out.", "known_error": "It failed its check, and can read far too low. For 17 films of silicon nitride, silicon and carbon at room temperature, it gave a median 0.7 of the measured value, and 0.4 to 1.0 for eight in ten. It told them apart no better than one constant does. Hydrogenated silicon came out at a third of the measured value, and a bulk diamond-like carbon at under a tenth. Three carbon films read 0.8 to 1.5 at room temperature, and 0.4 to 0.9 at 100 K.", "cautions": ["Some of these results are doubtful; see the notes after them."], "at_300_k_w_per_m_k": 0.758, "along_x_y_and_z_at_300_k_w_per_m_k": [0.801, 0.722, 0.752], "by_temperature_w_per_m_k": {"100 K": 0.422, "150 K": 0.572, "200 K": 0.664, "250 K": 0.721, "300 K": 0.758, "400 K": 0.801, "500 K": 0.824, "600 K": 0.837}, "notes_on_the_results": {"cautions": ["In this cell, halving or doubling the Gaussian changes the value at 100 K by 15%."]}}, "dielectric_response": {"method": "Perturbation theory in r²SCAN+rVV10 by our DFT code, on a shifted 2×2×2 mesh, with the ions' part from the harmonic modes at Γ. One soft mode can dominate that part in a cell.", "known_error": "These weren't checked against measurements, and defect levels in a quenched cell's gap can inflate them. In 16 cells the electronic constant was a median 7% above that of a method in VASP, and the static one 11%.", "electronic_dielectric_constant": 12.1, "static_dielectric_constant": 14.2, "mean_born_charges_e": {"H": -0.64, "N": -3.23, "Si": 0.97}}, "run_times": ["r²SCAN+rVV10 relaxation, perturbation theory with a field and Allen–Feldman sums in our DFT code (107 atoms): 886 s on 16 vCPUs (AMD EPYC)."]}